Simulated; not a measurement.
{"formula": "SrCo3Si2", "space_group": "P6/mmm", "property": "electric field gradients and quadrupole couplings", "method": {"name": "r²SCAN", "program": "dft", "known_error": "In our tests on 74 crystals, 83 quadrupole couplings of various elements lay typically 10% from the measured ones, and within 25% four times in five, though small ones can be far off."}, "notes": ["The gradients are for atoms at rest. Vzz is the tensor's principal value of largest size. A coupling is the size of eQVzz/h, for the isotope's tabulated quadrupole moment Q (Stone, IAEA, INDC(NDS)-0833, 2021).", "The remaining notes are on the crystal's structure and ground state.", "r²SCAN puts the magnetic metals Cr, Fe and Co too low in energy beside many of their compounds, so one that has been made can seem unstable, most of all where that element is among its competing phases."], "caution": "Some of these results are doubtful; see the notes after them.", "structure": {"cell": {"a": 5.429, "c": 3.358}, "sites": [["Sr", "1a", 0, 0, 0], ["Co", "3g", 0.5, 0, 0.5], ["Si", "2c", "1/3", "2/3", 0]], "relaxed_in": "r²SCAN", "starting_structure": "a calculated one from the Alexandria database"}, "values": {"sites": {"Sr": {"Vzz_1e21_V_per_m2": 11.4, "asymmetry": 0.0, "isotope": "87Sr", "quadrupole_coupling_size_MHz": 84.3, "highest_NQR_line_MHz": 14.1}, "Co": {"Vzz_1e21_V_per_m2": -3.5, "asymmetry": 0.01, "Vzz_axis": "at right angles to c", "isotope": "59Co", "quadrupole_coupling_size_MHz": 35.5, "highest_NQR_line_MHz": 7.61}, "Si": {"Vzz_1e21_V_per_m2": -2.18, "asymmetry": 0.0}}}, "ground_state": {"method": "r²SCAN", "program": "dft", "energy_above_hull_meV_per_atom": 119, "magnetic_order": "none", "kind_of_order_is_decided_in_this_method": false}, "notes_on_the_results": {"notes": ["Among the atoms of Co, Vzz lies along 3 different directions.", "By Löwdin's projections, Co's d orbitals hold 8.05 electrons, and dxy + dx²−y² − (dxz + dyz)/2 − dz² is −0.24, with z along the axis of Vzz. These counts move charge from anions to cations, so they compare only between sites with like neighbours, and to about 0.03 electron. A positive imbalance makes Vzz more positive, but uneven p orbitals, which aren't counted, often outweigh it.", "At Sr and Si, a coarser mesh of k-points may change the gradient by up to a quarter, or by 0.04 × 10²¹ V/m² where it is small.", "The remaining notes are on the crystal's structure and ground state.", "The magnetic order is undecided, since the lowest states are too close to rank with confidence."]}, "run_times": {"this_property": ["r²SCAN single point with electric field gradients, 2 runs (6 atoms): 12 s (2,736 k-points) and 25 s (5,400 k-points) on 4 vCPUs (AMD EPYC).", "r²SCAN single point (6 atoms, 1,215 k-points): 8 s on 4 vCPUs (AMD EPYC).", "Together these used 3.0 vCPU-minutes."]}}